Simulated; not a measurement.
{"formula": "LiCe2Ag3S6", "space_group": "C2/m", "property": "band gap", "method": {"name": "HSE06, without phonons or spin–orbit coupling, but for the values that name the coupling", "program": "dft", "known_error": "In our three tests on gaps that end in an empty f level, HSE06 without spin–orbit coupling lay 0 to 1.1 eV above the measured optical gap."}, "notes": ["HSE06's band edges were sought on its k-mesh, at points where the ground state's bands lie at or near their edges, and where its own levels pointed to a narrower gap. So a place that symmetry doesn't fix is usually taken from those bands, and is only rough.", "The change that spin–orbit coupling makes to the gap is from HSE06 made self-consistent with it.", "Coordinates of k are in the reciprocal axes of the conventional cell.", "The remaining notes are on the crystal's structure and ground state.", "r²SCAN leaves the 4f electron of trivalent Ce at the Fermi level, which can make an insulator a metal. A partly filled 4f shell has several states in r²SCAN, and a calculation can end in one that is up to 0.1 eV per atom above the lowest."], "caution": "The crystal's structure or ground state is in some doubt; see the notes after the results.", "structure": {"cell": {"a": 16.152, "b": 4.116, "c": 7.677, "beta": 99.6}, "sites": [["Li", "2a", 0, 0, 0], ["Ag", "2c", 0, 0, 0.5], ["Ag", "4i", 0.3312, 0, 0.1664], ["Ce", "4i", 0.3447, 0, 0.6813], ["S", "4i", 0.1674, 0, 0.0895], ["S", "4i", 0.1691, 0, 0.5664], ["S", "4i", 0.4934, 0, 0.2441]], "relaxed_in": "r²SCAN", "starting_structure": "a calculated one from the Alexandria database"}, "values": {"band_gap_eV": 1.27, "gap_type": "direct", "valence_top_at": "near k = (0.13, 0.51, 0.01)", "conduction_bottom_at": "near k = (0.13, 0.51, 0.01)", "least_direct_gap_eV": 1.27, "band_gap_with_spin_orbit_eV": 1.18, "least_direct_gap_with_spin_orbit_eV": 1.18}, "ground_state": {"method": "r²SCAN", "program": "dft", "energy_above_hull_meV_per_atom": 51, "band_gap_eV": 0.58, "magnetic_order": "none"}, "notes_on_the_results": {"notes": ["The valence bands are as high at the zone-boundary point k = (0.5, 0.5, 0), to within 0.01 eV.", "The remaining notes are on the crystal's structure and ground state.", "Its Ce comes out tetravalent, with no moment, which is doubtful in a compound without N, O, F or Cl: in our tests Ce was trivalent in all 30 such compounds that had a gap and a measured structure, though most of their formulas ask for that. So the real crystal, if it exists, may have moments on Ce, and then a narrower gap or none, whatever the method's usual error."]}, "run_times": {"this_property": ["HSE06 single point with band energies, 2 runs (12 atoms): 98 s (25 k-points, bands at 8 k-points) and 4.2 min (80 k-points, bands at 6 k-points) on 16 vCPUs (Intel Xeon).", "r²SCAN+SOC single point with band energies (12 atoms, 60 k-points, with a search for the band edges over many further k-points): 19 s on 16 vCPUs (Intel Xeon).", "HSE06+SOC single point with band energies (12 atoms, 25 k-points, bands at 3 k-points): 9.5 min on 16 vCPUs (Intel Xeon).", "Together these used 4.2 vCPU-hours."]}}